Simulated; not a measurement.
{"formula": "ScAl", "space_group": "Pbcm", "property": "a calculation that gave no result", "of": {"calculation": "magnetocrystalline anisotropy", "settings": {"functional": "r2SCAN", "self-consistent": false}}, "method": {"name": "magnetocrystalline anisotropy, for the crystal as relaxed in r²SCAN", "program": "dft"}, "caution": "The crystal's structure or ground state is in some doubt; see the notes after the results.", "structure": {"cell": {"a": 5.542, "b": 10.795, "c": 5.321}, "sites": [["Sc", "4d", 0.1039, 0.1701, 0.25], ["Sc", "4d", 0.3458, 0.4824, 0.25], ["Al", "4c", 0.5677, 0.25, 0], ["Al", "4d", 0.1489, 0.9072, 0.25]], "relaxed_in": "r²SCAN", "starting_structure": "a guess, made by putting other elements into another crystal's structure, and relaxing or resizing it with learned potentials"}, "ground_state": {"method": "r²SCAN", "program": "dft", "energy_above_hull_meV_per_atom": 19, "magnetic_order": "ferromagnetic", "kind_of_order_is_decided_in_this_method": false}, "notes_on_the_results": {"notes": ["The anisotropy is not settled, since the spins' response to spin–orbit coupling could not be solved.", "The remaining notes are on the crystal's structure and ground state.", "The crystal lies 19 meV per atom above another structure of this formula, one from OQMD in space group Pbam.", "Another structure of this formula, one from the Materials Project in space group Pm-3m, lies 12 meV per atom below the crystal.", "The magnetic order is undecided, since the lowest states are too close to rank with confidence. DFT often gives a metal weak moments that the real one lacks, so this one's may not be real."]}, "run_times": {"this_calculation": ["r²SCAN single point with force-theorem magnetic anisotropy, stopped by an error (16 atoms, 128 k-points, spin-polarised): 2.2 min on 16 vCPUs (Intel Xeon)."]}}